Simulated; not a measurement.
{"formula": "BaCrSi4O10", "space_group": "P4/ncc", "property": "phonon spectrum", "method": {"name": "harmonic phonons by finite displacements in r²SCAN+U", "program": "The DFT code for the forces and phonopy 4.13 for the interpolation, with our own scripts for the force constants and sums", "known_error": "In our tests of r²SCAN on magnetic insulators, mostly with a U, the highest optical frequency at Γ, without any longitudinal shift, was typically 1% from the measured one and at worst 35% (17 crystals), and the entropy, which lacks the spins' part, up to 22% too low (4)."}, "notes": ["The force constants are from frozen waves at 6 distinct wavevectors, on a superlattice that is at least 15 Å across.", "The LO–TO splitting is from Born charges and ε∞ found by perturbation theory with PBEsol+U, on the crystal as relaxed in PBEsol+U, with a U of 2.8 eV on Cr, so the longitudinal modes and the highest frequency are less sure than the rest.", "The sums over the modes are given whether or not the crystal survives to each temperature, and leave out anharmonicity, thermal expansion and the spins' part.", "An instability between the calculated wavevectors could be missed, as could a weak one to a uniform strain.", "The Debye temperature is that of a Debye spectrum with the same mean frequency, and can lie far from the usual one, which rests on the sound waves.", "The remaining notes are on the crystal's structure and ground state.", "In our tests on oxides, the gap in r²SCAN with a U missed measured ones by 0.5 eV on average, and was about as often too wide as too narrow.", "r²SCAN+U can choose the wrong magnetic order, or give one to a crystal that really has none."], "caution": "Some of these results are doubtful; see the notes after them.", "structure": {"origin_choice": 2, "cell": {"a": 7.546, "c": 16.19}, "sites": [["Ba", "4b", 0.75, 0.25, 0], ["Cr", "4c", 0.25, 0.25, 0.0924], ["Si", "16g", 0.0174, 0.0664, 0.3456], ["O", "8f", 0.5285, 0.4715, 0.25], ["O", "16g", 0.0035, 0.2206, 0.8631], ["O", "16g", 0.0235, 0.1139, 0.0903]], "relaxed_in": "r²SCAN+U (U = 1 eV on Cr)", "starting_structure": "a measured one from the Crystallography Open Database"}, "values": {"has_imaginary_modes": null, "highest_frequency_cm-1": 1282, "optical_frequencies_at_gamma_cm-1": [27, 30, 30, 35, 38, 41, 41, 61, 61, 64, 69, 71, 74, 74, 78, 78, 83, 86, 86, 89, 95, 96, 96, 100, 100, 100, 100, 107, 111, 116, 126, 129, 129, 132, 137, 138, 138, 138, 138, 144, 150, 164, 167, 195, 204, 227, 227, 233, 235, 238, 238, 242, 242, 257, 257, 258, 258, 287, 287, 288, 288, 292, 295, 295, 306, 306, 307, 307, 310, 310, 311, 312, 315, 333, 333, 334, 336, 336, 336, 341, 343, 355, 361, 364, 369, 371, 372, 383, 383, 385, 385, 388, 388, 403, 405, 410, 412, 412, 412, 412, 415, 416, 417, 419, 423, 423, 427, 427, 428, 451, 455, 463, 463, 464, 466, 466, 466, 467, 469, 517, 517, 529, 529, 533, 548, 554, 563, 572, 593, 593, 595, 595, 600, 653, 653, 654, 654, 659, 660, 750, 750, 751, 751, 752, 764, 765, 777, 777, 787, 990, 991, 1006, 1006, 1006, 1006, 1012, 1012, 1016, 1016, 1018, 1018, 1029, 1030, 1031, 1031, 1059, 1059, 1059, 1059, 1062, 1062, 1081, 1082, 1092, 1101, 1113, 1113, 1115, 1115, 1117, 1117, 1154, 1155, 1171, 1171, 1176, 1176, 1199, 1281], "frequencies_at_zone_boundary_cm-1": {"X": [18, 18, 33, 33, 58, 58, 58, 58, 69, 69, 70, 70, 75, 75, 75, 75, 90, 90, 95, 95, 99, 99, 105, 105, 110, 110, 111, 111, 122, 122, 123, 123, 131, 131, 136, 136, 143, 143, 144, 144, 155, 155, 158, 158, 181, 181, 184, 184, 206, 206, 208, 208, 234, 234, 240, 240, 243, 243, 244, 244, 263, 263, 265, 265, 275, 275, 276, 276, 291, 291, 303, 303, 312, 312, 315, 315, 335, 335, 335, 335, 359, 359, 360, 360, 368, 368, 368, 368, 379, 379, 379, 379, 387, 387, 390, 390, 404, 404, 405, 405, 413, 413, 414, 414, 425, 425, 426, 426, 441, 441, 442, 442, 455, 455, 458, 458, 468, 468, 488, 488, 495, 495, 500, 500, 520, 520, 532, 532, 568, 568, 569, 569, 605, 605, 605, 605, 645, 645, 657, 657, 716, 716, 716, 716, 752, 752, 755, 755, 763, 763, 765, 765, 995, 995, 995, 995, 1015, 1015, 1016, 1016, 1024, 1024, 1024, 1024, 1046, 1046, 1048, 1048, 1056, 1056, 1057, 1057, 1066, 1066, 1070, 1070, 1112, 1112, 1116, 1116, 1121, 1121, 1138, 1138, 1162, 1162, 1166, 1166, 1189, 1189, 1217, 1217], "Z": [22, 22, 22, 22, 36, 36, 49, 49, 52, 52, 53, 53, 53, 53, 67, 67, 76, 76, 76, 76, 89, 89, 89, 89, 100, 100, 100, 100, 102, 102, 105, 105, 119, 119, 134, 134, 137, 137, 138, 138, 138, 138, 148, 148, 167, 167, 204, 204, 230, 230, 231, 231, 240, 240, 240, 240, 258, 258, 258, 258, 287, 287, 287, 287, 299, 299, 299, 299, 302, 302, 310, 310, 310, 310, 313, 313, 335, 335, 335, 335, 335, 335, 342, 342, 358, 358, 367, 367, 370, 370, 383, 383, 386, 386, 386, 386, 406, 406, 412, 412, 412, 412, 415, 415, 418, 418, 419, 419, 425, 425, 425, 425, 453, 453, 465, 465, 465, 465, 465, 465, 468, 468, 523, 523, 523, 523, 551, 551, 562, 562, 594, 594, 594, 594, 604, 604, 653, 653, 653, 653, 659, 659, 750, 750, 750, 750, 756, 756, 773, 773, 782, 782, 990, 990, 1006, 1006, 1006, 1006, 1012, 1012, 1017, 1017, 1017, 1017, 1030, 1030, 1031, 1031, 1059, 1059, 1059, 1059, 1062, 1062, 1085, 1085, 1099, 1099, 1114, 1114, 1114, 1114, 1117, 1117, 1154, 1154, 1173, 1173, 1173, 1173, 1281, 1281], "M": [26, 26, 42, 42, 63, 63, 71, 71, 72, 72, 76, 76, 84, 84, 84, 84, 89, 89, 93, 93, 96, 96, 98, 98, 98, 98, 119, 119, 125, 125, 125, 125, 127, 127, 140, 140, 155, 155, 156, 156, 178, 178, 181, 181, 181, 181, 183, 183, 210, 210, 214, 214, 220, 220, 228, 228, 230, 230, 241, 241, 262, 262, 262, 262, 269, 269, 270, 270, 287, 287, 297, 297, 306, 306, 308, 308, 327, 327, 330, 330, 366, 366, 372, 372, 372, 372, 374, 374, 385, 385, 389, 389, 391, 391, 392, 392, 393, 393, 397, 397, 402, 402, 406, 406, 422, 422, 423, 423, 440, 440, 444, 444, 456, 456, 457, 457, 485, 485, 502, 502, 504, 504, 513, 513, 520, 520, 547, 547, 548, 548, 550, 550, 611, 611, 615, 615, 653, 653, 670, 670, 719, 719, 722, 722, 740, 740, 741, 741, 747, 747, 758, 758, 1004, 1004, 1004, 1004, 1016, 1016, 1020, 1020, 1023, 1023, 1024, 1024, 1040, 1040, 1043, 1043, 1051, 1051, 1052, 1052, 1060, 1060, 1061, 1061, 1119, 1119, 1127, 1127, 1130, 1130, 1138, 1138, 1175, 1175, 1177, 1177, 1190, 1190, 1190, 1190], "R": [42, 42, 42, 42, 54, 54, 54, 54, 65, 65, 65, 65, 76, 76, 76, 76, 89, 89, 89, 89, 105, 105, 105, 105, 111, 111, 111, 111, 122, 122, 122, 122, 133, 133, 133, 133, 143, 143, 143, 143, 157, 157, 157, 157, 182, 182, 182, 182, 207, 207, 207, 207, 238, 238, 238, 238, 242, 242, 242, 242, 264, 264, 264, 264, 276, 276, 276, 276, 297, 297, 297, 297, 313, 313, 313, 313, 335, 335, 335, 335, 360, 360, 360, 360, 368, 368, 368, 368, 379, 379, 379, 379, 389, 389, 389, 389, 404, 404, 404, 404, 414, 414, 414, 414, 425, 425, 425, 425, 442, 442, 442, 442, 457, 457, 457, 457, 475, 475, 475, 475, 499, 499, 499, 499, 528, 528, 528, 528, 568, 568, 568, 568, 605, 605, 605, 605, 651, 651, 651, 651, 716, 716, 716, 716, 754, 754, 754, 754, 763, 763, 763, 763, 995, 995, 995, 995, 1016, 1016, 1016, 1016, 1024, 1024, 1024, 1024, 1047, 1047, 1047, 1047, 1056, 1056, 1056, 1056, 1068, 1068, 1068, 1068, 1116, 1116, 1116, 1116, 1125, 1125, 1125, 1125, 1164, 1164, 1164, 1164, 1206, 1206, 1206, 1206], "A": [46, 46, 46, 46, 63, 63, 63, 63, 72, 72, 72, 72, 86, 86, 86, 86, 90, 90, 90, 90, 93, 93, 93, 93, 109, 109, 109, 109, 126, 126, 126, 126, 134, 134, 134, 134, 155, 155, 155, 155, 180, 180, 180, 180, 181, 181, 181, 181, 212, 212, 212, 212, 224, 224, 224, 224, 235, 235, 235, 235, 266, 266, 266, 266, 266, 266, 266, 266, 291, 291, 291, 291, 307, 307, 307, 307, 328, 328, 328, 328, 369, 369, 369, 369, 373, 373, 373, 373, 387, 387, 387, 387, 391, 391, 391, 391, 395, 395, 395, 395, 404, 404, 404, 404, 423, 423, 423, 423, 442, 442, 442, 442, 457, 457, 457, 457, 494, 494, 494, 494, 503, 503, 503, 503, 540, 540, 540, 540, 548, 548, 548, 548, 613, 613, 613, 613, 661, 661, 661, 661, 721, 721, 721, 721, 740, 740, 740, 740, 752, 752, 752, 752, 1004, 1004, 1004, 1004, 1018, 1018, 1018, 1018, 1023, 1023, 1023, 1023, 1041, 1041, 1041, 1041, 1052, 1052, 1052, 1052, 1060, 1060, 1060, 1060, 1124, 1124, 1124, 1124, 1132, 1132, 1132, 1132, 1183, 1183, 1183, 1183, 1185, 1185, 1185, 1185]}, "dispersion_cm-1": {"(ζ, 0, 0)": {"ζ = 0": [0, 0, 0, 27, 30, 30, 35, 38, 41, 41, 61, 61, 64, 69, 71, 74, 74, 78, 78, 83, 86, 86, "…", 1171, 1176, 1176, 1183, 1199, 1281], "ζ = 1/4*": [7, 24, 32, 32, 41, 46, 49, 51, 55, 55, 59, 61, 68, 69, 70, 75, "…", 1173, 1185, 1188, 1195, 1256], "ζ = 1/2": [18, 18, 33, 33, 58, 58, 58, 58, 69, 69, 70, 70, 75, 75, 75, 75, 90, 90, 95, 95, 99, 99, 105, 105, 110, 110, 111, 111, 122, 122, "…", 1138, 1138, 1162, 1162, 1166, 1166, 1189, 1189, 1217, 1217]}, "(ζ, ζ, 0)": {"ζ = 0": [0, 0, 0, 27, 30, 30, 35, 38, 41, 41, 61, 61, 64, 69, 71, 74, 74, 78, 78, 83, 86, 86, "…", 1171, 1176, 1176, 1183, 1199, 1281], "ζ = 1/4*": [13, 24, 31, 33, 42, 47, 49, 54, 57, 58, 61, 68, 72, 72, 73, "…", 1181, 1183, 1184, 1192, 1239], "ζ = 1/2": [26, 26, 42, 42, 63, 63, 71, 71, 72, 72, 76, 76, 84, 84, 84, 84, 89, 89, 93, 93, 97, 97, 98, 98, 98, 98, 119, 119, 125, 125, 125, 125, "…", 1138, 1138, 1175, 1175, 1177, 1177, 1190, 1190, 1190, 1190]}, "(0, 0, ζ)": {"ζ = 0": [0, 0, 0, 29, 30, 30, 35, 38, 41, 41, 61, 61, 64, 69, 71, 74, 74, 78, 78, 83, 86, 86, 89, "…", 1155, 1171, 1171, 1176, 1176, 1279, 1281], "ζ = 1/4*": [12, 12, 27, 28, 28, 35, 36, 37, 45, 45, 59, 59, 62, 65, 70, 72, 74, 74, 78, 78, 87, 87, "…", 1155, 1172, 1172, 1175, 1175, 1280, 1282], "ζ = 1/2": [22, 22, 22, 22, 36, 36, 49, 49, 52, 52, 53, 53, 53, 53, 67, 67, 76, 76, 76, 76, 89, 89, 89, 89, 100, 100, 100, 100, 102, 102, 105, 105, 119, 119, 134, 134, 137, 137, 138, 138, 138, 138, "…", 1114, 1114, 1114, 1114, 1117, 1117, 1154, 1154, 1173, 1173, 1173, 1173, 1281, 1281]}}, "density_of_states": {"bin_width_cm-1": 100, "percent_of_modes": [12, 13, 12, 14, 13, 6, 4, 6, 0, 1, 11, 7, 1]}, "mean_frequency_cm-1": 488, "mean_frequency_by_element_cm-1": {"Ba": 94, "Cr": 247, "Si": 605, "O": 505}, "debye_temperature_of_the_mean_frequency_K": 937, "widest_gap_cm-1": 203, "branch_groups": [{"branches": 152, "range_cm-1": [0, 787], "kinetic_energy_percent": {"O": 59, "Si": 25}}, {"branches": 32, "range_cm-1": [990, 1139], "kinetic_energy_percent": {"O": 72, "Si": 28}}, {"branches": 8, "range_cm-1": [1153, 1282], "kinetic_energy_percent": {"O": 81, "Si": 19}}], "zero_point_energy_meV_per_atom": 90.8, "vibrational_free_energy_meV_per_atom": {"50 K": 90, "100 K": 88, "200 K": 79, "298 K": 64, "600 K": -16, "1000 K": -172}, "vibrational_entropy_J_per_K_mol_atoms": {"50 K": 2.1, "100 K": 5.6, "200 K": 12.3, "298 K": 18.1, "600 K": 31.5, "1000 K": 43.0}, "isochoric_heat_capacity_J_per_K_mol_atoms": {"50 K": 3.4, "100 K": 7.0, "200 K": 12.7, "298 K": 16.3, "600 K": 21.5, "1000 K": 23.5}, "isochoric_specific_heat_at_298_K_J_per_g_K": 0.564, "mean_on_site_force_constant_N_per_m": {"Ba": 92, "Cr": 251, "Si": 774, "O": 365}, "rms_displacement_along_one_axis_at_298_K_Å": null, "rms_displacement_along_one_axis_at_0_K_Å": null, "rms_displacement_by_axis_at_298_K_Å": null}, "ground_state": {"method": "r²SCAN+U", "program": "dft", "energy_above_hull_meV_per_atom": 6, "magnetic_order": "antiferromagnetic", "kind_of_order_is_decided_in_this_method": false}, "notes_on_the_results": {"notes": ["No mode is imaginary at the wavevectors that were calculated. Between them the interpolation dips to 8i cm⁻¹ in a few modes, which is probably its own error.", "The optical frequencies at Γ are without the shift of the longitudinal modes, which takes none above the highest.", "The zone's boundary is listed only where a wave doubles the cell. The softest mode there has 55% of its kinetic energy on O, 21% on Ba and 16% on Si. O moves furthest.", "The displacements are unsettled and may be far off, and the sums at 50 to 200 K are less sure than the rest, since they rest on the longest waves, which the interpolation makes too soft.", "A mode at Γ or on the zone's boundary is too soft, beside the calculation's noise, to be sure of its frequency or that it's real.", "The forces are those of its calculated antiferromagnetic order at 0 K.", "The dispersion's lines are in the reciprocal axes of the conventional cell, and run from Γ up to the wave that doubles the primitive cell. A point with * is interpolated, which is least sure for the lowest branches, and can make a real mode imaginary. At ζ = 0 the longitudinal modes have their shift for that direction. Here the interpolation may well make the lowest modes too soft. Only the lowest and the highest modes are listed, and … stands for the rest.", "The remaining notes are on the crystal's structure and ground state.", "The magnetic order is undecided, since the lowest states are too close to rank with confidence.", "The gap depends on the order: in r²SCAN+U and on the same k-points, another state, with a net moment of 4.0 μB per formula unit, has a gap that is 0.21 eV narrower."]}, "run_times": {"this_property": ["r²SCAN+U single point, 115 runs (spin-polarised): from 82 s (64 atoms, 32 k-points) to 7.8 min (128 atoms, 16 k-points) on 16 vCPUs (AMD EPYC), summing to 7.3 h.", "PBEsol+U single point, 3 runs (64 atoms, spin-polarised): from 33 s (18 k-points) to 76 s (75 k-points) on 16 vCPUs (AMD EPYC), summing to 2.6 min.", "PBEsol+U search for the lowest filling of the orbitals (64 atoms, 4 k-points, spin-polarised, light settings): 57 s on 4 vCPUs (AMD EPYC).", "PBEsol+U relaxation (64 atoms, 18 k-points, spin-polarised, 5 steps): 71 s on 16 vCPUs (AMD EPYC).", "PBEsol+U single point with band energies, 2 runs (64 atoms, 75 k-points, spin-polarised): 75 s (bands at 3 k-points) and 1.7 min (bands at 15 k-points) on 16 vCPUs (AMD EPYC).", "PBEsol+U DFPT permittivity and Born charges with their ground state (64 atoms, 18 k-points, spin-polarised): 11 min on 16 vCPUs (AMD EPYC).", "phonopy, phonon spectrum and thermal properties from given force constants (64 atoms): 35 s on 4 vCPUs (Intel Xeon).", "phonopy, phonon density of states from given force constants (64 atoms): 3 s on 4 vCPUs (Intel Xeon).", "phonopy, phonon dispersion from given force constants (64 atoms): 4 s on 4 vCPUs (Intel Xeon).", "Together these used 122 vCPU-hours."]}}